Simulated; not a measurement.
{"property": "binding of a point defect to a dislocation", "host": "AlSb", "host_structure": "zinc-blende", "dislocation": "90° Shockley partial", "burgers_vector": "1/6⟨112⟩, 2.52 Å long", "line": "⟨110⟩", "glide_plane": "{111}", "core": "Sb core", "form": "glide set, with the double-period reconstruction", "defect": "In in place of Sb", "series": ["Substitutes for Sb, and its vacancy, at the 90° Shockley partial (Sb core; double period) in AlSb, by defect", "In in place of Sb at the dislocations of AlSb, by dislocation"], "definition": "The defect's energy in the perfect crystal less that at its best place found at the core, each over the same cell without it, so that a positive value means attraction. The defect is defined by the atoms added and removed, and may take any shape. The main value has the Fermi level 40% of the way up each method's own gap, which is about as near to the middle as the clean cores stay neutral in both r²SCAN and HSE06, and on each side the charge that HSE06 makes stable there, among those found. The cores' own bands keep their filling.", "cell": "A periodic cell of 576 atoms, 17.5 Å long along the line, has two straight dislocations of opposite sign, joined by a ribbon of intrinsic stacking fault. Each lies 21 Å from the nearest other, and the cell was strained to cancel its mean stress, except along the line. The two cores are chemically unlike, and can carry opposite charges, which shifts each one's electrostatic potential. One dislocation takes the defect.", "method": "Plane-wave PAW DFT in our DFT code, at 0 K, with no vibrations or spin–orbit coupling. Every run has a cutoff of 330 eV (the middle of its fade, and below the program's default for many elements), with our DFT code's larger frozen core for Sb, and Gaussian smearing of 0.01 eV. r²SCAN relaxed the structures, at its own lattice. The values in HSE06 and a dielectric-dependent r²SCAN hybrid (9.7% exact exchange, which is 1/ε∞ in r²SCAN) are single points on those. Each supercell's energy follows our DFT code's search for lower electronic states, magnetic ones included. The reference is a perfect supercell of 576 atoms with the same length along the line. Forces are under 0.02 eV/Å, at the k-point (¼, ¼, ¼). Charged cells have Kumagai and Oba's correction, with r²SCAN's static permittivity (a mean of 11.6), and the two cells are aligned by the potential at the atoms farthest from the cores. A charge counts only where our own test finds its carriers bound to the defect, and not spread through the cell or along a core. A carrier that only a hybrid's own relaxation would trap is missed.", "search": "At the core the learned potential PET-MAD made 64 relaxations, from unlike sites and from random leaps. At each charge of the main search another learned potential relaxed 44 starts. DFT relaxed 16 structures: the lowest of those and some sites picked for their strain or bonding, and at other charges its own lowest and some with a bond opened. The perfect crystal was searched likewise, with 14 in DFT.", "known_errors": "This kind of calculation missed its small check against measurements. In Si, r²SCAN binds neutral O 44% and neutral B 90% more strongly than measured, and neutral Au 53% more weakly, though measurements average over sites. A weaker check of sites, mostly against images of nitride alloys, passed with 9 of 10: in eight cases in GaN, AlN and diamond (four from one experiment) r²SCAN puts the solute on the observed side of the core, as its size alone would, and in GaN it picks the dislocation that gathers more Al, but not the one that gathers more Mg. Binding energies in other hosts, and the charge levels, are unchecked. In 15 repeats, a cell with 1.8 times the atoms changed r²SCAN's binding by 0.025 eV (3%) on average, and by up to 0.08 eV (20%) for a charged dopant in GaAs. In 5, a longer line changed it by 0.016 eV (1%) on average. In 29 random cases, two searches from different seeds, one twice as wide and neither with exchanges of atoms, gave main values within 0.05 eV in 25. For a vacancy and an interstitial in SiC they differed by 0.6 and 0.7 eV (19 and 66%). In 6 cases the energy at some charge differed by over 0.1 eV, so the other charges and the levels are less sure. On 67 bindings in 14 semiconductors, r²SCAN in VASP differed by 0.024 eV (2%) on average, and at most by 0.18 eV (43%), for Cu in InP. That leaves out five in which VASP ended in another spin state, and those in which it gave no value. In 58 tests of r²SCAN, PBEsol and RPBE on small cells, these settings gave forces within 0.5% of those at 600 eV with the default cores.", "doubts": ["A charged defect's binding here includes the electrostatic potential of a charged line, which depends on the distance to the other core, and in a real crystal on its screening."], "charge": {"at_the_core": -2, "in_the_perfect_crystal": -1}, "binding_energy_eV": {"r²SCAN": 1.75, "HSE06": 1.72, "dielectric-dependent r²SCAN hybrid": 1.74}, "agreement": "All find attraction. They span 0.03 eV, or 2% of their mean size.", "by_charge": {"+2": {"r²SCAN at the core": "not calculated", "r²SCAN in the perfect crystal": "4 Al at 2.70–2.80 Å, 0.0 μB, and metastable, as freeing carriers to a band gains 0.27 eV"}, "+1": {"r²SCAN at the core": "not calculated", "r²SCAN in the perfect crystal": "4 Al at 2.79 Å, 3.0 μB"}, "0": {"r²SCAN at the core": "4 Al at 2.58–2.78 Å, 0.0 μB, and metastable, as freeing carriers to a band gains 0.95 eV", "r²SCAN in the perfect crystal": "4 Al at 2.64–2.79 Å, 2.0 μB"}, "−1": {"r²SCAN at the core": "3 Al + 1 Sb at 2.60–2.92 Å, 1.0 μB", "r²SCAN in the perfect crystal": "4 Al at 2.61–2.77 Å, 1.0 μB", "binding_eV": {"r²SCAN": 1.63, "HSE06": 1.65}}, "−2": {"r²SCAN at the core": "3 Al + 1 Sb at 2.58–2.97 Å, 0.0 μB", "r²SCAN in the perfect crystal": "4 Al at 2.58 Å, 0.0 μB", "binding_eV": {"r²SCAN": 1.94, "HSE06": 1.95}}, "−3": {"r²SCAN at the core": "3 Al + 1 Sb at 2.58–3.00 Å, 1.0 μB, but not stable while the clean core is neutral, so the core itself may hold these carriers", "r²SCAN in the perfect crystal": "not calculated"}}, "charge_levels": {"about": "Transitions between the charges that count, in eV above the perfect crystal's valence edge, so with no shallow, hydrogen-like ones. HSE06 has only the charges that r²SCAN makes stable, or nearly so, in or near its gap, at the core or in the crystal. The core's are given only within the window in which the clean core stays neutral, as judged by the clean array's bands and by opening a bond to trap two carriers. Here it's narrowed by a deeper trap, which separate runs found by relaxing a guest's charged form without the guest.", "r²SCAN": {"crystal's_gap": 1.52, "in_the_perfect_crystal": {"+1/0": 0.16, "0/−1": 0.46, "−1/−2": 0.8}, "window": [0.31, 0.63], "at_the_core": {"−1/−2": 0.49}, "binding_eV_with_the_Fermi_level_at_the_window's_ends": [1.48, 1.77]}, "HSE06": {"crystal's_gap": 1.79, "in_the_perfect_crystal": {"+1/0": 0.31, "0/−1": 0.61, "−1/−2": 0.95}, "window": [0.31, 0.85], "at_the_core": {"−1/−2": 0.64}, "binding_eV_with_the_Fermi_level_at_the_window's_ends": [1.35, 1.85]}}, "by_place": {"about": "r²SCAN's binding at each unlike place that it relaxed, with the charge 0 there and in the perfect crystal. It leaves out 6 where the defect didn't hold that charge or the other dislocation changed, which may be lower.", "columns": ["x from the core's middle (Å)", "y", "the clean site's volume (% over the crystal's)", "nearest atoms", "binding (eV)"], "rows": [[-2.4, -4.5, -5.6, "4 Al at 2.58–2.78 Å, with 0 μB, for 2 in the crystal", 0.21], [-9.9, 10.2, 0.1, "4 Al at 2.64–2.79 Å", 0.01, "between the dislocations"]]}, "structures_in_r²SCAN": {"about": "Of the main states. Atoms are given in Å from the guest, with z along the line, and at the core y normal to {111}. The crystal's nearest neighbours are 2.68 Å apart. A Löwdin charge depends on its basis, and suits only a comparison of the two places.", "clean_core": {"period_ang": 8.74, "in_8.74_ang_of_line": {"rings_of_3_4_5_or_7_atoms": {"5": 4, "7": 8}, "atoms_without_their_four_usual_neighbours": {"Sb bonded to 3 Al and 1 Sb": 4}}, "shortest_and_longest_bonds_ang": {"Al–Sb": [2.61, 2.79], "Sb–Sb": [2.9, 2.9]}, "least_and_greatest_bond_angle_deg": [95, 133]}, "at_the_core": {"ang_from_the_core's_middle": 0.8, "side": "the extra half-plane's (compressed)", "clean_site's_Voronoi_volume_percent_over_the_crystal's": 5.4, "clean_site's_neighbours": {"Al": 3, "Sb": 1}, "electron's_potential_energy_at_the_clean_site_over_the_far_atoms'_eV": -0.82, "nearest_atoms": "3 Al + 1 Sb at 2.58–2.97 Å", "ang_off_its_site": 0.14, "host_atoms_that_moved_over_0.3_bonds": 0, "Lowdin_charge_e": -0.23, "moment_added_to_the_cell_muB": 0.0, "charge_correction_eV": 0.22, "atoms": ["In 0.00 0.00 0.00", "Al 1.28 1.16 1.93", "Al 0.39 -2.55 -0.54", "Al -0.29 1.18 -2.35", "Sb -2.66 0.07 1.31", "Sb -2.75 0.19 -2.93", "Sb 3.77 0.18 1.44", "Sb -2.03 -3.57 -0.70", "Sb 0.61 3.79 1.63", "Al -3.97 1.08 -0.74", "Sb 1.66 -3.53 1.59", "Al -3.17 -2.52 1.44", "Sb 1.06 0.04 -4.36", "Sb 1.14 0.03 4.37", "Al 0.59 -2.58 3.83", "Al -0.81 4.60 -0.58", "Sb 0.41 3.77 -2.82", "Sb 1.65 -3.57 -2.68"]}, "in_the_perfect_crystal": {"nearest_atoms": "4 Al at 2.61–2.77 Å", "ang_off_its_site": 0.11, "host_atoms_that_moved_over_0.3_bonds": 0, "Lowdin_charge_e": -0.32, "moment_added_to_the_cell_muB": 1.0, "guest's_Hirshfeld_moment_muB": 0.26, "charge_correction_eV": 0.06, "atoms": ["In 0.00 0.00 0.00", "Al -1.33 0.95 2.03", "Al -0.09 -2.60 -0.17", "Al 2.42 0.96 -0.18", "Al -1.28 0.93 -2.28", "Sb 3.72 0.06 2.03", "Sb 1.19 -3.53 2.04", "Sb -0.08 0.06 4.26", "Sb -3.86 0.05 2.13", "Sb -1.32 3.63 2.13", "Sb -2.58 -3.58 -0.09", "Sb 1.22 -3.58 -2.29", "Sb -3.81 0.03 -2.25", "Sb 2.52 3.64 -0.10", "Sb 3.79 0.05 -2.30", "Sb -1.29 3.61 -2.25", "Sb -0.02 0.02 -4.45"]}}, "run_times": ["r²SCAN relaxation of the host alone in the dipole's cell, with a search for lower electronic states, in our DFT code (576 atoms): 659 s on 32 vCPUs (AMD EPYC).", "a search of a defect's sites and shapes, with the learned potential PET-MAD, 2 runs (576 atoms): 214 to 285 s each on 16 vCPUs (AMD EPYC 9755).", "r²SCAN relaxation of the defect in the dipole's cell, with a search for lower electronic states, in our DFT code, 16 runs (576 atoms): 40 to 447 s each on one H100.", "relaxations with a learned potential, and not DFT, 10 runs (576 atoms): 3 to 7 s each on one shared H100.", "r²SCAN relaxation of the host after the guest has left, in the dipole's cell, with a search for lower electronic states, in our DFT code (576 atoms): 42 s on one H100.", "HSE06 single point of the defect in the dipole's cell, with a search for lower electronic states, in our DFT code, 3 runs (576 atoms): 69 to 73 s each on one H100.", "HSE06 single point of the host alone in the dipole's cell, with a search for lower electronic states, in our DFT code (576 atoms): 63 s on one H100.", "r²SCAN relaxation of carriers that the clean core traps, in the dipole's cell, with a search for lower electronic states, in our DFT code, 2 runs (576 atoms): 58 to 95 s each on one H100.", "HSE06 single point of carriers that the clean core traps, in the dipole's cell, with a search for lower electronic states, in our DFT code (576 atoms): 68 s on one H100.", "dielectric-dependent r²SCAN hybrid single point of the defect in the dipole's cell, with a search for lower electronic states, in our DFT code (576 atoms): 96 s on one H100.", "dielectric-dependent r²SCAN hybrid single point of the host alone in the dipole's cell, with a search for lower electronic states, in our DFT code (576 atoms): 90 s on one H100.", "r²SCAN relaxation of the host alone in the perfect supercell, with a search for lower electronic states, in our DFT code (576 atoms): 31 s on one H100.", "r²SCAN relaxation of the defect in the perfect supercell, with a search for lower electronic states, in our DFT code, 14 runs (576 atoms): 39 to 394 s each on one H100.", "HSE06 single point of the defect in the perfect supercell, with a search for lower electronic states, in our DFT code, 5 runs (576 atoms): 68 to 266 s each on one H100.", "HSE06 single point of the host alone in the perfect supercell, with a search for lower electronic states, in our DFT code (576 atoms): 67 s on one H100.", "dielectric-dependent r²SCAN hybrid single point of the defect in the perfect supercell, with a search for lower electronic states, in our DFT code (576 atoms): 98 s on one H100.", "dielectric-dependent r²SCAN hybrid single point of the host alone in the perfect supercell, with a search for lower electronic states, in our DFT code (576 atoms): 93 s on one H100."]}